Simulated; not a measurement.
{"formula": "SrLaGa3O7", "space_group": "Cmm2", "property": "point defect", "of": {"defect": "Sr vacancy"}, "method": {"name": "r²SCAN supercell at one k-point, searched from several starting structures in PBEsol, corrected for its size, and set against HSE06's band edges", "program": "VASP 6.6.1, with our DFT code for the band edges and the permittivity, and pydefect 0.10.1 for the correction"}, "notes": ["Charges from +4 to −2 were calculated, in a supercell of 48 atoms whose images lie 9.7 Å apart. There, at one mean-value k-point, away from Γ, VASP relaxed 40 defect structures with PBEsol, and then, with r²SCAN, the best at each charge that the defect held. A relaxation stops, often at its first step in the second functional, once it is predicted to gain under 4 meV more in the first or 8 meV in the second, and that gain is counted. One that runs out of steps may have up to 50 meV left. The size correction (after Kumagai and Oba) uses a static permittivity of 9.1 to 14.4 by axis.", "The remaining notes are on the crystal's structure and ground state.", "The gap in r²SCAN is typically 20 to 30% too narrow, by our tests."], "caution": "Some of these results are doubtful; see the notes after them.", "structure": {"cell": {"a": 11.395, "b": 11.372, "c": 5.336}, "sites": [["Sr", "4e", 0, 0.1616, 0], ["La", "4d", 0.3364, 0, 0.0173], ["Ga", "4c", 0.25, 0.25, 0.51], ["Ga", "4d", 0.144, 0, 0.4751], ["Ga", "4e", 0, 0.3565, 0.5426], ["O", "2a", 0, 0, 0.3273], ["O", "2b", 0, 0.5, 0.7067], ["O", "4d", 0.1485, 0, 0.8119], ["O", "4e", 0, 0.3683, 0.205], ["O", "8f", 0.1264, 0.2918, 0.7114], ["O", "8f", 0.2158, 0.1241, 0.305]], "relaxed_in": "r²SCAN", "starting_structure": "a calculated one from the Alexandria database"}, "values": {"stable_charges": null, "transition_levels": null, "formation_energy_with_fermi_level_at_valence_band_top_eV": null, "formation_energy_with_fermi_level_in_mid_gap_eV": null}, "ground_state": {"method": "r²SCAN", "program": "our DFT code", "energy_above_hull_meV_per_atom": 0, "magnetic_order": "none"}, "notes_on_the_results": {"notes": ["The band edges are HSE06's, by our DFT code, 5.0 eV apart. Aligned by the mean electrostatic potential, HSE06's valence-band top lies 0.75 eV below r²SCAN's, and its conduction-band bottom 0.33 eV above r²SCAN's, whose gap is 3.97 eV with the supercell's settings. Unless it is said below, a deep level stays put while those edges move, so its depth changes by that edge's shift.", "The defect's levels aren't settled, since at a charge of +2 the whole cell rearranged. Started from the same rearrangement, the perfect supercell gains nothing that matters in PBEsol, so the rearrangement is the defect's own, and reaches too far for this cell.", "The study goes on without counting those runs of the defect, so none of the numbers below is settled. As the Fermi level rises through the gap, the defect's charge goes from 0 to −1, then −2. (0/−1) isn't settled: it comes out 1.31 eV above the valence-band top and 3.73 eV below the conduction-band bottom, but would move towards the trapped hole's level by as much as that one is too deep. The crossing (0/−2) doesn't depend on that, and lies 1.53 eV above the valence-band top. (−1/−2) lies 1.75 eV above the valence-band top and 3.29 eV below the conduction-band bottom: its hole traps itself on a single O (one with 1 Ga, 1 La and 1 Sr neighbours). That comes from the closed shell's own orbital, counted from the band edge, which avoids the self-interaction that spreads such a carrier. This level moves with that edge, so HSE06's shift is no part of its depth.", "At a charge of −2, its 8 nearest O (at first 2.54 to 2.98 Å away) move by up to 0.4 Å outwards and 0.2 Å inwards. At a charge of 0, its 8 nearest O (at first 2.54 to 2.98 Å away) move by up to 0.7 Å outwards and 0.4 Å inwards, and two O have formed a bond of 1.51 Å. At a charge of −1 the defect has the trapped hole. 81% of its orbital is on one O, with 6% on another O nearby. The first O's bond to Ga, of 1.78 Å, lengthens by 0.06 Å, its bond to La, of 2.28 Å, lengthens by 0.29 Å, and its bond to Sr, of 2.64 Å, lengthens by 0.10 Å. Farther out, one O at 3.08 Å moves most, by 0.55 Å.", "Formation energy, not settled: 2.19 eV with the Fermi level in mid-gap (4.17 eV at the valence-band top and −2.86 eV at the conduction-band bottom), under the conditions of growth that favour the defect most, with a chemical potential, counted from the element at 0 K, of −5.84 eV for Sr, in equilibrium with O₂ gas at 1000 K and 1 bar, solid Ga₂O₃ from the Materials Project and solid La₃Ga₅O₁₂ from the Materials Project. Under the conditions that favour it least, it costs 3.47 eV more. Where the energy is below zero, the defect would form until it had moved the Fermi level.", "At a charge of −1 the defect can capture an electron from the conduction-band bottom, which frees 3.29 eV. Its luminescence isn't settled, since its levels aren't, so these numbers are only for information. The atoms then move, by 5.0 amu^½ Å in mass-weighted distance, and give 1.30 eV to phonons, so the emission peaks at 1.99 eV. Of that relaxation, 0.44 eV is the correction for the cell's size, mostly for the ions' polarisation beyond it. The motion and its forces are only those within the cell. By the forces that set off that motion, the phonons' mean energy is 43 meV, and so the Huang–Rhys factor is 30. That makes the band 0.56 eV wide at half its height in the cold, and 0.67 eV at 300 K. The two states' parabolas cross 0.76 eV up, which is the classical barrier to capture without light. Any error in HSE06's gap passes into these energies.", "At a charge of +4, +2 and 0 at least one starting structure didn't settle, or rearranged the whole cell, and is left out. At a charge of 0 or above, the vacancy's holes can bond the anions around it in many ways. So further starting structures brought those anions together, or moved one towards the empty site. The most promising new structures, if any, were also relaxed in r²SCAN, and count where it finds them clearly lower. A still lower one isn't ruled out. At a charge of +3, r²SCAN's own state would be stable. It is left out, since this method can't put a further hole's energy on the same footing as the trapped first one's, so the defect may well turn positive.", "These further numbers aren't settled. A state at a charge of +3 isn't counted, since this method can't put a further, loosely held hole on the same footing as the trapped first one. Another state at a charge of +2 isn't counted, since the whole cell rearranged. If they are counted, then by r²SCAN's own states, at +3, +2, +1, 0, −1 and −2, without the trapped one, (+3/+2) lies 0.18 eV above the valence-band top, and (+2/0) lies 0.46 eV above the valence-band top."], "on_the_method": {"known_error": "This sort of defect wasn't checked systematically, but donors' levels deeper than 0.1 eV were 0.4 eV from measured ones on average, and anion vacancies' 0.6 eV; formation energies were 0.5 eV off for Schottky and Frenkel pairs, nearly all in halides, and a like calculation of neutral oxygen vacancies was 0.8 eV off."}}, "run_times": {"this_property": ["Our DFT code, r²SCAN single point (24 atoms, 24 k-points): 16 s on 4 vCPUs (AMD EPYC).", "Our DFT code, HSE06 single point with band energies (24 atoms, 16 k-points, bands at 1 k-point): 93 s on 16 vCPUs (AMD EPYC).", "Our DFT code, r²SCAN single point with band energies (24 atoms, 54 k-points, bands at 4 k-points): 26 s on 4 vCPUs (AMD EPYC).", "Our DFT code, r²SCAN DFPT Γ-point phonons, permittivity and Born charges with their ground state (24 atoms, 24 k-points, further k-points of its own for the field's response): 74 s on 16 vCPUs (AMD EPYC).", "pydefect, finite-size charge corrections, 40 runs: 2 to 4 s each on 4 vCPUs, summing to 93 s.", "Its runs, timed or not, include those on the perfect crystal, and any on an element, but not those behind its hull of competing phases."]}}